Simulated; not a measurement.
{"formula": "Y2HfFe9", "space_group": "R-3m", "property": "orbital make-up of the electronic states", "method": {"name": "r²SCAN, with Löwdin's projections of the states", "program": "our DFT code", "known_error": "In our tests on 61 crystals, our DFT code and VASP agreed within 0.05 eV on a centre and 1 point on a share nine times in ten, but another choice of orbitals often changes a share by 10 to 60% of itself, and typically moves a centre by 0.1 eV, or by 0.3 for an early metal's d and 0.7 for a metal's p."}, "notes": ["Our DFT code projects the states on free atoms' orbitals, made orthogonal by Löwdin's method, and our own script averages over energy, so counts and shares are approximate.", "A shell's centre is the mean energy of the middle 80% of its filled states, over all its element's atoms, and its marks are the means around their 10% and 90% points. Its count includes its share of the bonds, so a formally empty shell has one too.", "Energies are from the Fermi level, and states are counted down to −12 eV, or −17 for Y 4d and Hf 5d. A shell may have gaps between its marks, so its centre is a mean and needn't be a level. Weight in a distant band can pull a mark far out, and the centre too.", "Densities of states are of both spins, and are converged to about 5%, except beside narrow peaks and in dips. Those at the Fermi level are averaged over about 0.1 eV, so beside a steep edge they take in its tail.", "The rest of the states lies in shells that aren't named, such as most elements' outer s, or in no orbital, as between the atoms. Most metals' empty p shells aren't projected on, so their neighbours' counts and shares take in part of that weight.", "The d shell of Y is wide enough to take in part of the neighbours' states, so its weight in the filled states and at the Fermi level can be too high.", "These states are calculated without spin–orbit coupling, which would split Hf 5d.", "The remaining notes are on the crystal's structure and ground state.", "r²SCAN puts the magnetic metals Cr, Fe and Co too low in energy beside many of their compounds, so one that has been made can seem unstable, most of all where that element is among its competing phases.", "r²SCAN can give a metal moments that are too large, or that the real one lacks, and can choose the wrong order."], "values": {"filled_shells": {"Y 4d": {"electrons_per_atom": 2.4, "centre_eV": -1.88, "lower_mark_eV": -4.1, "upper_mark_eV": -0.4}, "Hf 5d": {"electrons_per_atom": 3.0, "centre_eV": -2.29, "lower_mark_eV": -4.5, "upper_mark_eV": -0.6}, "Fe 3d": {"electrons_per_atom": 6.8, "centre_eV": -2.33, "lower_mark_eV": -4.1, "upper_mark_eV": -0.7}}, "states_at_the_fermi_level_per_eV_per_atom": 0.6, "mean_states_per_eV_per_atom_in_ranges_from_the_fermi_level": {"−1.5 to 0 eV": 1.29, "−0.3 to 0 eV": 0.8, "0 to 0.3 eV": 0.54, "0 to 1.5 eV": 0.72}, "shares_at_the_fermi_level_percent": {"Fe 3d": 64, "Y 4d": 9, "Hf 5d": 7, "the rest": 20}, "states_at_the_fermi_level_per_eV_per_atom_of_its_element": {"Y 4d": 0.32, "Hf 5d": 0.51, "Fe 3d": 0.51}}, "structure": {"cell": {"a": 5.074, "c": 24.423}, "sites": [["Y", "6c", 0, 0, 0.1414], ["Hf", "3a", 0, 0, 0], ["Fe", "3b", 0, 0, 0.5], ["Fe", "6c", 0, 0, 0.3327], ["Fe", "18h", 0.166, 0.834, 0.413]], "relaxed_in": "r²SCAN", "starting_structure": "a guess, made by putting other elements into a known structure and scaling its cell"}, "ground_state": {"method": "r²SCAN", "program": "our DFT code", "energy_above_hull_meV_per_atom": 95, "magnetic_order": "ferrimagnetic"}, "notes_on_the_results": {"notes": ["Within 1.5 eV of the Fermi level the density of states, per eV and atom and averaged over about 0.1 eV, is highest (1.93) at −0.85 eV. Within 1.5 eV of the Fermi level it is lowest (0.48) at +0.35 eV."]}, "run_times": {"this_property": ["Our DFT code, r²SCAN single point with density of states (12 atoms, 8×8×8 k-mesh, 15×15×15 k-mesh for the density of states, spin-polarised): 2.2 min on 16 vCPUs (Intel Xeon)."]}}